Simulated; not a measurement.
{"formula": "ScHfNi2", "space_group": "Amm2", "property": "Bader charges", "method": {"name": "r²SCAN, with Bader's analysis of the density", "program": "our DFT code", "known_error": "In our tests on over 100 crystals, our DFT code's and VASP's mean charges of an element differed by 0.01 e in the median, and by about 0.3 e at most, in perchlorates, where our DFT code's match a calculation with all the electrons."}, "notes": ["A Bader charge is not an oxidation state: in a salt it's usually smaller, and in an alloy it also counts how the atoms share the space.", "Our own script averages the atoms' charges, and gives any maximum of the density on a bond between two like atoms of a non-metal or metalloid to those atoms.", "Electrons between the atoms, as in an electride, count as an atom's unless the density has a maximum there.", "The values leave out spin–orbit coupling."], "caution": "The crystal's structure or ground state is in some doubt; see the notes after the results.", "structure": {"cell": {"a": 4.175, "b": 3.26, "c": 9.447}, "sites": [["Sc", "2a", 0, 0, 0], ["Hf", "2b", 0.5, 0, 0.2795], ["Ni", "2a", 0, 0, 0.7224], ["Ni", "2b", 0.5, 0, 0.5609]], "relaxed_in": "r²SCAN", "starting_structure": "a calculated one from the Alexandria database"}, "values": {"mean_charges_e": {"Sc": 1.51, "Hf": 1.36, "Ni": -1.43}, "mean_basin_volumes_Å3": {"Sc": 10.9, "Hf": 15.4, "Ni": 19.0}}, "ground_state": {"method": "r²SCAN", "program": "our DFT code", "energy_above_hull_meV_per_atom": 15, "magnetic_order": "none"}, "notes_on_the_results": {"notes": ["The remaining notes are on the crystal's structure and ground state.", "Learned potentials relaxed some other structures of this formula and put them higher, and DFT didn't calculate them, so one may still be lower."]}, "run_times": {"this_property": ["Our DFT code, r²SCAN single point with Bader charges (4 atoms, 3,300 k-points): 63 s on 4 vCPUs (AMD EPYC)."]}}